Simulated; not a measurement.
{"title": "Infrared bands of the groups that end GaN(0001), with OH on three in four of the top Ga atoms and H₂O on the rest", "sort": "a face's ending", "surface": "GaN(0001), with OH on three in four of the top Ga atoms and H₂O on the rest", "series": [{"series": "faces that are ended with OH", "what_changes": "the surface", "here": "GaN(0001), with OH on three in four of the top Ga atoms and H₂O on the rest"}], "method": {"structures": "The slab was cut from the bulk crystal, with 4 bilayers, and H on three in four of the back's N atoms, which fills its bands. The lowest 2 bilayers and those H are held. The top's arrangement is the lowest in DFT of several that annealing with the learned potential PET-MAD-S proposed. The slab is undoped, so the field of the crystal's spontaneous polarisation isn't screened by carriers. r²SCAN+rVV10 in our DFT code relaxed the slab. The periodic cell is 11.01 by 11.01 Å at 120°, with about 10 Å of vacuum along z. For this record each method relaxed all but the 57 held atoms again, in that same cell, by our quasi-Newton optimiser on VASP's forces, to 0.015 eV/Å unless a doubt says otherwise.", "dft": "Plane-wave PAW DFT in VASP 6.6.1, with a cutoff of 520 eV, a 2×2 mesh of k-points shifted from Γ by 0.5 and 0.5 of a step, Gaussian smearing of 0.01 eV, a dipole correction, and no spin unless a note says so. A value is r²SCAN+rVV10's unless it names another method.", "vibrations": "Each method's force constants are from central differences of its forces, at ±0.03 Å, or ±0.015 Å for an H on C, N, O, F or another H. Only the atoms whose positions are listed move: the top's ending groups, and usually the atoms that hold them. The others are held in place, and atoms that a translation of the slab relates share their constants.", "bands": "A band gathers nearby modes with one assignment, and gives their summed intensity and their mean wavenumber, weighted by the intensities of r²SCAN+rVV10's modes. Another method's modes, and those with every moving H replaced by D, are matched by overlap, and left out where that is poor. Modes under 300 cm⁻¹ aren't given, nor the slab's own, nor most that are dark because like groups move out of phase. A band's coupling is the kinetic energy that the held neighbours would have as free masses, as a share of its own. It's stated from 4%, where the band is less sure, and the band is left out from 8%, or from 30% for a ligand's own motion. Some that are given still lie among the slab's own phonons, and would mix with them.", "assignments": "Our code makes the assignments, by each bond's share of the potential energy and the bends' kinetic energies. Shares are rough for bends, and for bonds in a ring or a bridge, so a name with a share under half is unsure too. “On” lists a group's bonded neighbours, and a dash says nothing of a bond's order. A group is called hydrogen-bonded if its H points towards a C, N, O or F within 2.2 Å, and weakly so within 2.6 Å. Those limits are 2.3 and 2.9 Å for a heavier chalcogen or halogen, and 1.8 and 2.05 Å for a hydride. A force constant is the Cartesian one between the bond's two atoms, along the bond, and not a valence one.", "intensities": "An intensity is the usual double-harmonic one, per mole of cells, for only the named directions of the field. The normal one is from the slope of the whole cell's dipole, so it includes the slab's screening, and is that for a field in the vacuum. That slope is found from the forces in fields of ±0.1 V/Å. The in-plane one sums both directions, from PBEsol's Born charges by perturbation theory, with no dipole correction. These are rough on so few k-points, and what their sum misses zero by is taken off the slab's own heavy atoms. ", "anharmonicity": "“With anharmonicity” is an estimate for stretches of H, which takes each bond as a Morse oscillator whose exponent is from DFT's forces at ±0.06 Å, with one exponent for all of a carbon's H. It's rough for hydrogen-bonded groups."}, "known_errors": ["Against 31 measured bands of groups on semiconductors, r²SCAN+rVV10's wavenumbers (with anharmonicity for stretches of H, and otherwise harmonic) are a median 0.6% off, or 12 cm⁻¹, with 12 too high. 30 are within 6%, and the worst is 7% off. Of 23 differences of 20 cm⁻¹ or more between like bands, 23 have the right sign, and their median error is 30%. That passed our marks, which were a median of 2.5%, nine in ten within 6%, four signs in five, and differences to 50%.", "Intensities weren't checked on surfaces. In 21 measured bands of 8 small gases, r²SCAN+rVV10's are a median 18% off, and lie between 0.7 and 1.6 times the measured ones, which are themselves unsure by 10 to 20%.", "On 10 structures, letting one more shell of atoms move moved the bands above 1200 cm⁻¹ by a median of under 0.1% (at most 0.9%), and moved or split the lower ones by a median 0.7% (at most 7.4%). The former's intensities of over 10 km/mol changed by a median of under 1% (at most 87%).", "On 10 structures, a cutoff of 800 eV with finer grids (or on a metal a finer k-mesh and semicore shells) moved the bands above 1200 cm⁻¹ by a median 0.4% (at most 0.9%), and moved or split the lower ones by a median 0.2% (at most 2.1%). The former's intensities of over 10 km/mol changed by a median 3% (at most 25%).", "Wavenumbers are unscaled, and are for this one structure at rest, with its periodic images moving in phase. Overtones, Fermi resonances, line widths, temperature, other conformers and sites, and coupling to groups that are held are all left out."], "on_this_surface": {"moving_atoms": "Ga₁₂H₁₅O₁₂", "modes_given": "55 of 117", "bands": [{"assignment": "O–H stretch of weakly hydrogen-bonded OH on Ga", "at": "O106", "modes": 1, "harmonic_per_cm": {"r²SCAN+rVV10": 3778, "rev-vdW-DF2": 3653, "PBEsol": 3660}, "with_anharmonicity_per_cm": 3591, "harmonic_with_D_per_cm": 2750, "normal_intensity_km_per_mol": {"r²SCAN+rVV10": 5.9, "rev-vdW-DF2": 5.2, "PBEsol": 11}, "bond_Å": {"r²SCAN+rVV10": 0.964, "rev-vdW-DF2": 0.974, "PBEsol": 0.975}, "force_constant_eV_per_Å2": 49.0, "hydrogen_bond": "2.59 Å from H to O"}, {"assignment": "O–H stretch of OH on Ga", "at": "O125 O127", "modes": 2, "harmonic_per_cm": {"r²SCAN+rVV10": 3751, "rev-vdW-DF2": 3619, "PBEsol": 3658}, "range_per_cm": [3745, 3759], "with_anharmonicity_per_cm": 3563, "harmonic_with_D_per_cm": 2730, "normal_intensity_km_per_mol": {"r²SCAN+rVV10": 16, "rev-vdW-DF2": 14, "PBEsol": 13}, "bond_Å": {"r²SCAN+rVV10": 0.965, "rev-vdW-DF2": 0.976, "PBEsol": 0.975}, "force_constant_eV_per_Å2": 48.4}, {"assignment": "O–H stretch of weakly hydrogen-bonded OH on Ga", "at": "O109 O111 O115 O129 O131", "modes": 5, "harmonic_per_cm": {"r²SCAN+rVV10": 3668, "rev-vdW-DF2": 3524, "PBEsol": 3447}, "range_per_cm": [3648, 3689], "by_field_per_cm": {"normal": 3676, "in_plane": 3668}, "with_anharmonicity_per_cm": 3473, "harmonic_with_D_per_cm": 2670, "normal_intensity_km_per_mol": {"r²SCAN+rVV10": 33, "rev-vdW-DF2": 28, "PBEsol": 26}, "in_plane_intensity_km_per_mol": {"PBEsol": 1700}, "bond_Å": {"r²SCAN+rVV10": 0.97, "rev-vdW-DF2": 0.981, "PBEsol": 0.985}, "force_constant_eV_per_Å2": 46.4, "hydrogen_bond": "2.30 Å from H to O"}, {"assignment": "O–H stretch of hydrogen-bonded OH on Ga", "at": "O117", "modes": 1, "harmonic_per_cm": {"r²SCAN+rVV10": 3640, "rev-vdW-DF2": 3500, "PBEsol": 3473}, "with_anharmonicity_per_cm": 3439, "harmonic_with_D_per_cm": 2650, "normal_intensity_km_per_mol": {"r²SCAN+rVV10": 6.1, "rev-vdW-DF2": 4.3, "PBEsol": 3.6}, "in_plane_intensity_km_per_mol": {"PBEsol": 370}, "bond_Å": {"r²SCAN+rVV10": 0.972, "rev-vdW-DF2": 0.983, "PBEsol": 0.986}, "force_constant_eV_per_Å2": 45.8, "hydrogen_bond": "2.16 Å from H to O"}, {"assignment": "O–H stretch of hydrogen-bonded OH₂ on Ga", "at": "O113", "modes": 1, "harmonic_per_cm": {"r²SCAN+rVV10": 3286, "rev-vdW-DF2": 3128, "PBEsol": 2814}, "with_anharmonicity_per_cm": 3038, "harmonic_with_D_per_cm": 2396, "normal_intensity_km_per_mol": {"r²SCAN+rVV10": 2.7, "rev-vdW-DF2": 2.2, "PBEsol": 1.1}, "in_plane_intensity_km_per_mol": {"PBEsol": 1400}, "bond_Å": {"r²SCAN+rVV10": 0.992, "rev-vdW-DF2": 1.005, "PBEsol": 1.025}, "force_constant_eV_per_Å2": 37.4, "hydrogen_bond": "1.86 Å from H to O"}, {"assignment": "O–H stretch of hydrogen-bonded OH₂ on Ga", "at": "O122", "modes": 1, "harmonic_per_cm": {"r²SCAN+rVV10": 2986, "rev-vdW-DF2": 2835, "PBEsol": 2825}, "with_anharmonicity_per_cm": 2672, "harmonic_with_D_per_cm": 2183, "normal_intensity_km_per_mol": {"r²SCAN+rVV10": 3.5, "rev-vdW-DF2": 3.1, "PBEsol": 3.9}, "in_plane_intensity_km_per_mol": {"PBEsol": 2100}, "bond_Å": {"r²SCAN+rVV10": 1.007, "rev-vdW-DF2": 1.021, "PBEsol": 1.024}, "force_constant_eV_per_Å2": 31.5, "hydrogen_bond": "1.71 Å from H to O"}, {"assignment": "O–H stretch of hydrogen-bonded OH₂ on Ga", "at": "O120", "modes": 1, "harmonic_per_cm": {"r²SCAN+rVV10": 2930, "rev-vdW-DF2": 2769, "PBEsol": 2606}, "with_anharmonicity_per_cm": 2601, "harmonic_with_D_per_cm": 2143, "normal_intensity_km_per_mol": {"r²SCAN+rVV10": 2.2, "rev-vdW-DF2": 2.1, "PBEsol": 2.6}, "in_plane_intensity_km_per_mol": {"PBEsol": 1700}, "bond_Å": {"r²SCAN+rVV10": 1.01, "rev-vdW-DF2": 1.025, "PBEsol": 1.038}, "force_constant_eV_per_Å2": 30.5, "hydrogen_bond": "1.68 Å from H to O"}, {"assignment": "O–H stretch of hydrogen-bonded OH₂ on Ga", "at": "O120 O122", "modes": 2, "harmonic_per_cm": {"r²SCAN+rVV10": 2795, "rev-vdW-DF2": 2670, "PBEsol": 2405}, "range_per_cm": [2786, 2796], "with_anharmonicity_per_cm": 2435, "harmonic_with_D_per_cm": 2043, "normal_intensity_km_per_mol": {"r²SCAN+rVV10": 2.9, "rev-vdW-DF2": 2.2, "PBEsol": 1.8}, "in_plane_intensity_km_per_mol": {"PBEsol": 4100}, "bond_Å": {"r²SCAN+rVV10": 1.018, "rev-vdW-DF2": 1.032, "PBEsol": 1.053}, "force_constant_eV_per_Å2": 28.1, "hydrogen_bond": "1.66 Å from H to O"}, {"assignment": "O–H stretch of hydrogen-bonded OH₂ on Ga", "at": "O113", "modes": 1, "harmonic_per_cm": {"r²SCAN+rVV10": 2663, "rev-vdW-DF2": 2560, "PBEsol": 2475}, "harmonic_with_D_per_cm": 1950, "normal_intensity_km_per_mol": {"r²SCAN+rVV10": 1.4, "rev-vdW-DF2": 1.3, "PBEsol": 2.1}, "in_plane_intensity_km_per_mol": {"PBEsol": 6000}, "bond_Å": {"r²SCAN+rVV10": 1.026, "rev-vdW-DF2": 1.038, "PBEsol": 1.047}, "force_constant_eV_per_Å2": 25.8, "hydrogen_bond": "1.61 Å from H to O"}, {"assignment": "scissor of OH₂ on Ga", "at": "O113", "modes": 1, "harmonic_per_cm": {"r²SCAN+rVV10": 1584, "rev-vdW-DF2": 1532, "PBEsol": 1492}, "harmonic_with_D_per_cm": 1148, "normal_intensity_km_per_mol": {"r²SCAN+rVV10": 8.3, "rev-vdW-DF2": 6.9, "PBEsol": 4.8}, "in_plane_intensity_km_per_mol": {"PBEsol": 29}}, {"assignment": "scissor of OH₂ on Ga", "at": "O120 O122", "modes": 2, "harmonic_per_cm": {"r²SCAN+rVV10": 1540, "rev-vdW-DF2": 1493, "PBEsol": 1454}, "range_per_cm": [1522, 1541], "harmonic_with_D_per_cm": 1119, "normal_intensity_km_per_mol": {"r²SCAN+rVV10": 18, "rev-vdW-DF2": 15, "PBEsol": 12}, "in_plane_intensity_km_per_mol": {"PBEsol": 63}}, {"assignment": "rock of OH₂ on Ga", "at": "O113 O120 O122", "modes": 3, "harmonic_per_cm": {"r²SCAN+rVV10": 1154, "rev-vdW-DF2": 1145, "PBEsol": 1212}, "range_per_cm": [1131, 1168], "by_field_per_cm": {"normal": 1144, "in_plane": 1154}, "harmonic_with_D_per_cm": 834, "normal_intensity_km_per_mol": {"r²SCAN+rVV10": 9.9, "rev-vdW-DF2": 5.6, "PBEsol": 10}, "in_plane_intensity_km_per_mol": {"PBEsol": 840}}, {"assignment": "wag of OH₂ on Ga", "at": "O120 O122", "share_percent": 72, "mixed_with": "bend of OH on Ga (19%)", "modes": 2, "harmonic_per_cm": {"r²SCAN+rVV10": 1086, "rev-vdW-DF2": 1081, "PBEsol": 1137}, "range_per_cm": [1068, 1087], "harmonic_with_D_per_cm": 798, "normal_intensity_km_per_mol": {"r²SCAN+rVV10": 240, "rev-vdW-DF2": 200, "PBEsol": 170}, "in_plane_intensity_km_per_mol": {"PBEsol": 140}}, {"assignment": "wag of OH₂ on Ga", "at": "O113", "share_percent": 62, "mixed_with": "bend of OH on Ga (28%)", "modes": 1, "harmonic_per_cm": {"r²SCAN+rVV10": 1008, "rev-vdW-DF2": 1002, "PBEsol": 1068}, "harmonic_with_D_per_cm": 744, "normal_intensity_km_per_mol": {"r²SCAN+rVV10": 37, "rev-vdW-DF2": 39, "PBEsol": 42}, "in_plane_intensity_km_per_mol": {"PBEsol": 160}}, {"assignment": "bend of OH on Ga", "at": "O109 O111 O115 O117 O125 O129 O131", "mixed_with": "wag of OH₂ on Ga (10%)", "modes": 7, "harmonic_per_cm": {"r²SCAN+rVV10": 971, "rev-vdW-DF2": 968, "PBEsol": 990}, "range_per_cm": [895, 994], "harmonic_with_D_per_cm": 718, "normal_intensity_km_per_mol": {"r²SCAN+rVV10": 77, "rev-vdW-DF2": 68, "PBEsol": 87}, "in_plane_intensity_km_per_mol": {"PBEsol": 820}}, {"assignment": "bend of OH on Ga", "at": "O106 O127", "modes": 2, "harmonic_per_cm": {"r²SCAN+rVV10": 875, "rev-vdW-DF2": 874, "PBEsol": 858}, "range_per_cm": [851, 877], "harmonic_with_D_per_cm": 655, "normal_intensity_km_per_mol": {"r²SCAN+rVV10": 21, "rev-vdW-DF2": 19, "PBEsol": 24}, "in_plane_intensity_km_per_mol": {"PBEsol": 320}}, {"assignment": "torsion of OH₂ on Ga", "at": "O120", "share_percent": 67, "mixed_with": "bend of OH on Ga (20%)", "modes": 1, "harmonic_per_cm": {"r²SCAN+rVV10": 838, "rev-vdW-DF2": 839, "PBEsol": 910}, "harmonic_with_D_per_cm": 620, "normal_intensity_km_per_mol": {"r²SCAN+rVV10": 0.0, "rev-vdW-DF2": 0.1, "PBEsol": 0.0}, "in_plane_intensity_km_per_mol": {"PBEsol": 140}}, {"assignment": "torsion of OH₂ on Ga", "at": "O122", "share_percent": 71, "modes": 1, "harmonic_per_cm": {"r²SCAN+rVV10": 799, "rev-vdW-DF2": 802, "PBEsol": 835}, "harmonic_with_D_per_cm": 597, "normal_intensity_km_per_mol": {"r²SCAN+rVV10": 0.0, "rev-vdW-DF2": 0.0, "PBEsol": 0.2}, "in_plane_intensity_km_per_mol": {"PBEsol": 180}}, {"assignment": "torsion of OH₂ on Ga", "at": "O113", "share_percent": 60, "mixed_with": "torsion of OH on Ga (27%)", "modes": 1, "harmonic_per_cm": {"r²SCAN+rVV10": 740, "rev-vdW-DF2": 738, "PBEsol": 823}, "harmonic_with_D_per_cm": 538, "normal_intensity_km_per_mol": {"r²SCAN+rVV10": 0.0, "rev-vdW-DF2": 0.1, "PBEsol": 0.4}, "in_plane_intensity_km_per_mol": {"PBEsol": 120}}, {"assignment": "torsion of OH on Ga", "at": "O117", "share_percent": 49, "mixed_with": "Ga–O stretch of OH on Ga (31%)", "modes": 1, "harmonic_per_cm": {"r²SCAN+rVV10": 641, "rev-vdW-DF2": 638, "PBEsol": 679}, "normal_intensity_km_per_mol": {"r²SCAN+rVV10": 38, "rev-vdW-DF2": 2.5, "PBEsol": 0.0}, "in_plane_intensity_km_per_mol": {"PBEsol": 31}}, {"assignment": "Ga–O stretch of OH on Ga", "at": "O106 O109 O111 O115 O117 O125 O127 O129 O131", "mixed_with": "torsion of OH on Ga (10%)", "modes": 10, "harmonic_per_cm": {"r²SCAN+rVV10": 600, "rev-vdW-DF2": 574}, "range_per_cm": [566, 633], "by_field_per_cm": {"normal": 627, "in_plane": 592}, "harmonic_with_D_per_cm": 561, "normal_intensity_km_per_mol": {"r²SCAN+rVV10": 110, "rev-vdW-DF2": 130}, "bond_Å": {"r²SCAN+rVV10": 1.849, "rev-vdW-DF2": 1.865, "PBEsol": 1.857}, "force_constant_eV_per_Å2": 14.4}, {"assignment": "torsion of OH on Ga", "at": "O115 O129 O131", "share_percent": 74, "modes": 2, "harmonic_per_cm": {"r²SCAN+rVV10": 524, "rev-vdW-DF2": 522}, "range_per_cm": [521, 528], "harmonic_with_D_per_cm": 392, "normal_intensity_km_per_mol": {"r²SCAN+rVV10": 7.6, "rev-vdW-DF2": 5.6}}, {"assignment": "Ga–O stretch of OH₂ on Ga", "at": "O113 O120 O122", "share_percent": 62, "mixed_with": "torsion of OH on Ga (26%)", "modes": 4, "harmonic_per_cm": {"r²SCAN+rVV10": 476, "rev-vdW-DF2": 466}, "range_per_cm": [469, 489], "normal_intensity_km_per_mol": {"r²SCAN+rVV10": 17, "rev-vdW-DF2": 14}, "bond_Å": {"r²SCAN+rVV10": 1.946, "rev-vdW-DF2": 1.96, "PBEsol": 1.928}, "force_constant_eV_per_Å2": 7.8}, {"assignment": "torsion of OH on Ga", "at": "O109 O111 O115 O129", "share_percent": 63, "mixed_with": "Ga–O stretch of OH₂ on Ga (25%)", "modes": 1, "harmonic_per_cm": {"r²SCAN+rVV10": 455, "rev-vdW-DF2": 445}, "harmonic_with_D_per_cm": 347, "normal_intensity_km_per_mol": {"r²SCAN+rVV10": 0.1, "rev-vdW-DF2": 0.7}}, {"assignment": "torsion of OH on Ga", "at": "O125", "modes": 1, "harmonic_per_cm": {"r²SCAN+rVV10": 404, "rev-vdW-DF2": 405, "PBEsol": 392}, "harmonic_with_D_per_cm": 312, "normal_intensity_km_per_mol": {"r²SCAN+rVV10": 1.2, "rev-vdW-DF2": 0.9, "PBEsol": 2.0}}], "strongest_left_out_for_their_coupling": ["torsion of OH on Ga"], "agreement": "rev-vdW-DF2's wavenumbers lie a mean 2.2% below r²SCAN+rVV10's, and it agrees on the order of 47 of 47 pairs of bands 20 to 200 cm⁻¹ apart. PBEsol's wavenumbers lie a mean 1.7% below r²SCAN+rVV10's, and it agrees on the order of 28 of 31 pairs of bands 20 to 200 cm⁻¹ apart.", "positions_Å": "Ga85 -0.92 4.78 14.17; Ga86 4.57 -1.59 14.16; Ga87 1.83 -0.02 14.14; Ga88 1.83 3.16 14.06; Ga89 -9.16 6.33 14.15; Ga90 4.56 1.58 14.15; Ga91 -6.41 4.79 14.04; Ga92 -0.90 -1.55 14.03; Ga93 -3.64 -0.03 14.17; Ga94 -3.65 3.16 14.17; Ga95 -3.68 6.33 14.14; Ga96 -0.90 1.63 14.13; O106 -0.75 5.11 15.97; H107 -3.53 5.48 16.32; H108 -1.01 4.35 16.50; O109 4.49 -1.36 15.99; H110 4.52 -2.23 16.42; O111 1.53 -0.15 15.96; H112 2.16 -0.78 16.34; O113 1.92 2.85 15.99; H114 1.11 2.34 16.25; O115 -8.81 6.11 15.96; H116 -9.56 5.67 16.38; O117 4.24 1.66 15.98; H118 4.28 0.76 16.35; H119 2.77 2.30 16.16; O120 -6.39 5.07 15.96; H121 -7.25 5.54 16.19; O122 -0.84 -1.30 15.96; H123 0.01 -0.78 16.16; H124 -1.68 -0.78 16.19; O125 -3.26 -0.17 15.97; H126 -3.93 -0.67 16.45; O127 -3.41 3.25 15.99; H128 -4.12 2.82 16.48; O129 -4.03 6.24 15.97; H130 -5.56 5.63 16.16; O131 -0.66 1.84 15.94; H132 -1.51 2.07 16.35"}, "notes": ["In PBEsol's structure on this surface, bonds point up to 26° away from their directions in r²SCAN+rVV10's (most of all O106–H108), so the two methods' values are for different conformers."], "run_times": ["r²SCAN+rVV10 relaxation in VASP, after a rough warm-up in PBEsol (132 atoms): 2,855 s on 32 vCPUs (AMD EPYC).", "r²SCAN+rVV10 force constants and dipole derivatives by finite differences in VASP, after a rough warm-up in PBEsol, 21 runs (132 atoms): 3,876 to 9,616 s each on 32 vCPUs (AMD EPYC, Intel Xeon).", "r²SCAN+rVV10 forces in two fields along the normal in VASP, after a rough warm-up in PBEsol (132 atoms): 2,095 s on 32 vCPUs (Intel Xeon).", "rev-vdW-DF2 relaxation in VASP, after a rough warm-up in PBEsol (132 atoms): 2,216 s on 32 vCPUs (AMD EPYC).", "rev-vdW-DF2 force constants and dipole derivatives by finite differences in VASP, after a rough warm-up in PBEsol, 11 runs (132 atoms): 4,192 to 8,599 s each on 32 vCPUs (AMD EPYC, Intel Xeon).", "rev-vdW-DF2 forces in two fields along the normal in VASP, after a rough warm-up in PBEsol (132 atoms): 1,607 s on 32 vCPUs (AMD EPYC).", "PBEsol relaxation in VASP, after a rough warm-up in PBEsol (132 atoms): 3,890 s on 32 vCPUs (Intel Xeon).", "PBEsol force constants and dipole derivatives by finite differences in VASP, after a rough warm-up in PBEsol, 6 runs (132 atoms): 2,829 to 10,371 s each on 32 vCPUs (AMD EPYC).", "PBEsol Born charges by perturbation theory in VASP, after a rough warm-up in PBEsol (132 atoms): 9,747 s on 32 vCPUs (AMD EPYC).", "PBEsol forces in two fields along the normal in VASP, after a rough warm-up in PBEsol (132 atoms): 1,270 s on 32 vCPUs (AMD EPYC)."]}